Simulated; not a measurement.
{"formula": "Ba2CeThN4", "space_group": "P2/m", "property": "spin–orbit splittings at the band edges", "method": {"name": "r²SCAN with spin–orbit coupling", "program": "dft", "known_error": "In our tests on 11 semiconductors with no atom heavier than tellurium, r²SCAN's split-off energies were typically 5% under the measured ones (in Carrier and Wei, arXiv:cond-mat/0403409), while its gaps are usually too narrow, and its spin splittings have had only one test against measurement (Sakano et al., arXiv:1205.3005)."}, "notes": ["The bands, and so the gap, were made self-consistent with spin–orbit coupling, with no atom moved.", "The remaining notes are on the crystal's structure and ground state.", "With spin–orbit coupling a gap in r²SCAN is usually too narrow, so it needn't be nearer the real one than the gap without."], "caution": "The crystal's structure or ground state is in some doubt; see the notes after the results.", "structure": {"cell": {"a": 6.464, "b": 3.736, "c": 6.756, "beta": 108.59}, "sites": [["Ba", "1a", 0, 0, 0], ["Ba", "1e", 0.5, 0.5, 0], ["Ce", "1f", 0, 0.5, 0.5], ["Th", "1g", 0.5, 0, 0.5], ["N", "2m", 0.2283, 0, 0.693], ["N", "2n", 0.2654, 0.5, 0.3057]], "relaxed_in": "r²SCAN", "starting_structure": "a calculated one from the Alexandria database"}, "values": {"r²SCAN_gap_without_the_coupling_eV": 0.31, "r²SCAN_gap_with_the_coupling_eV": 0.0}, "ground_state": {"method": "r²SCAN", "program": "dft", "energy_above_hull_meV_per_atom": 36, "magnetic_order": "none"}, "notes_on_the_results": {"notes": ["With the coupling any gap is under 0.05 eV in this functional, so there are no band edges to tell of.", "HSE06 with the coupling keeps a gap, of 0.62 eV.", "The remaining notes are on the crystal's structure and ground state.", "In r²SCAN, a gap as narrow as this crystal's is often half the real one, or less."]}, "run_times": {"this_property": ["r²SCAN+SOC single point with band energies (8 atoms, 96 k-points, with a search for the band edges over many further k-points): 20 s on 16 vCPUs (Intel Xeon)."]}}